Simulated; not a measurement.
{"title": "A matched pair for the selective deposition of Ru: RuO₄, with MeSO₃H as the inhibitor, on Ru(0001) and on SiOCH", "precursor": "RuO₄ [ruthenium tetroxide]", "inhibitor": "MeSO₃H [methanesulfonic acid]", "co-reactant": "H₂ [hydrogen]", "series": ["Selective deposition: RuO₄ [ruthenium tetroxide], after each inhibitor, on two surfaces. The first is bare Ru(0001), and the second is methylated amorphous SiO₂ (a model of SiOCH), with 2.8 Si–CH₃ and 1.4 OH per nm²"], "method": "Plane-wave PAW DFT, on periodic slabs. Learned potentials quenched any glass and proposed the poses and paths, and r²SCAN+rVV10 refined the lowest, so it gives the structures, bond lengths and charges. The other functionals' energies are single points on those structures, with hybrids only where the slab has a gap. A lower pose or path may exist, and only a few sorts of first reaction were searched. On a layer those were up to three sorts at what is left of the surface, and one attack on the inhibitor.", "known_errors": "Such calculations failed our test of whether they predict a measured selectivity. A kinetic rule, which we fixed beforehand, turned their energies into a call of growth on one surface, on the other, or with no selectivity. It was right for 22 of 50 published cases (44%), where always saying “no selectivity” is right for 25. Of the 25 selective cases it got 6 and had 3 backwards, and it called 9 of the other 25 selective. Where all the functionals agreed it was right for 19 of 38. On 24 further cases it got 11, as does that same guess. This tests the slabs, the energies and that rule together, and says nothing of any one energy's accuracy. The simpler comparisons of rates that are given here weren't tested themselves, and neither they nor the methods' agreement should be read as a forecast of whether or where a film grows. Each surface is one small, ideal patch, which is taken to stay as it is. A rate is that of the most reactive site that was found, however scarce, so a face with few such sites can seem as reactive as one with many. Steps, grain boundaries, dirt, later reactions, the precursor's decomposition in the gas and the growth of nuclei are left out, so a ratio of first steps' rates isn't a film's selectivity. This method's transition states missed our check against measurements: r²SCAN+rVV10 put 18 of 19, mostly of small molecules on silicon and metals, lower against the gas than experiments do, and was off by 0.38 eV on average (76% of their mean size, or 3.7 decades in a rate at 250 °C), and rev-vdW-DF2 by 0.30 eV (59%). A second check judged r²SCAN+rVV10's mean errors by pass marks that we fixed beforehand. Its measurements are mostly of small molecules, and its desorptions mostly of weakly bound ones, near 200 K. The 55 free-energy barriers to desorption from metals were 22% off, mostly too high, which passes, but is no better than guessing one value for all (rev-vdW-DF2 was 30% off, mostly too low, and misses). Without Au and Ag r²SCAN+rVV10's error is 32%, which would miss. The 31 on bare oxides and graphite were 18% off, which passes (rev-vdW-DF2 was 29% off, and misses). The 20 prefactors of desorption were 1.5 decades off, mostly too high, which only just passes, but is no better than guessing one value for all. The 16 free-energy barriers to a first reaction on metals were 26% off, mostly too low, which misses (rev-vdW-DF2 was 26% off, mostly too low, and misses). The 14 free-energy barriers to a layer's decomposition on metals were 51% off, mostly too high, which misses, and is no better than guessing one value for all (rev-vdW-DF2 was 50% off, and misses). The worst was four times too high, in a perfect layer that left its fragments no free site, and 3 more layers gave no value. The 10 chances that a precursor reacts at a collision were 4.2 decades off, too high in 8, which misses, and is no better than guessing one value for all (rev-vdW-DF2 was 4.0 decades off, too high in 8, and misses). About half of those references are our estimates from the dose that saturates a face, whereas the calculation is for its best site. The 12 chances that H₂ or CH₄ reacts at a collision with a metal were 1.6 decades off, too high in 12, which passes (rev-vdW-DF2 was 1.0 decades off, too high in 10, and passes). The 43 full layers' densities were 27% off, which misses. On metals the outcome was right for 42 of 43 molecules that react on heating, and 18 of 27 that leave whole, which misses. Another 5 of its slowest cases hadn't ended. No rate was checked for a precursor of Mo, Ru or Hf, on a native oxide, or for any precursor on a layer. The SiOCH slab may not be in its lowest form. ", "definitions": "Energies are electronic ones, in eV, with no zero-point term. A binding energy, a top and a reaction energy count from the surface and the molecule apart, and are negative where they lie lower. A reaction's top is its highest saddle, or what stands in for one, and its products may lie higher still. Its barrier is that top above the whole molecule's bound state, as it's given. No barrier was searched between that state and the gas or a path's start, so the desorption barrier is taken as the binding's size. A reaction's values are those of the site where its path was followed, and its product may lie lower at another. A table of the fastest reaction's rates takes each method's own fastest at each temperature. But on a layer each reaction's way in from the gas was followed too, and gives the top where it's the harder step. A layer's loss counts from the intact layer, with any co-reactant apart. It's that of one of the better-held molecules, so a weaker one may go sooner, and the last ones later. A method that has no value for it is given r²SCAN+rVV10's in the fates. Those and the uptakes are a freshly dosed layer's, before any co-reactant. A star marks what is bound to the surface, and ·H a molecule or ligand that has taken up a hydrogen.", "rates": {"about": "Rates are by transition-state theory, from each named method's energies on r²SCAN+rVV10's structures, with a value for each temperature. The spread is the range of the methods' logarithms. rev-vdW-DF2 and optB88-vdW are close kin, so their agreement shows little. Gases are ideal, with their translation, rigid rotation, symmetry number and spin. Calculated vibrations are r²SCAN+rVV10's harmonic ones, of the whole molecule and of the surface's light atoms that it engages. A small imaginary one counts as real, and any under 50 cm⁻¹ is raised to that. Vibrations from the clean face are r²SCAN+rVV10's harmonic ones for the same sort of state without the inhibitor, so they leave out any entropy that crowding takes. Estimated vibrations come from a rule of ours, which turns a gas's rigid motions into soft vibrations and is fitted to calculated ones, so their prefactors are only typical ones. On 919 calculated states, most of them outside that fit, it misses the free energy's thermal part by 12% on average (about 13-fold in a rate at 280 °C), and by far more with bulky ligands, so it's shifted to match a like calculated state where there is one. Every site is taken to cover 0.2 nm², to match the calculated one, to ignore its neighbours and to trap each molecule that strikes it while it's empty. Desorption follows from that by detailed balance. “At once” marks a constant over kT/h, about 10¹³ s⁻¹, where this theory fails and no spread is given. A reaction's rate is how fast an unreacted site is converted for good, if that were its only reaction. A product can fall back until its by-product leaves, or until a further step uses it up, which is assumed to take a second. Only the time that a site spends unreacted is counted, so a rate can exceed that step's. A layer's group that leaves as a molecule counts as lost only once it's in the gas. An H atom that splits off an arriving molecule on a metal is assumed not to return. The rate includes the wait for a molecule, so it can't exceed the collisions, and methods that all reach that limit may still differ on the barrier. Tunnelling, other conformers and a weakly bound molecule's free gliding are left out, so the spread isn't the whole error. These are single steps on an ideal face, and not rates of growth.", "celsius": [150, 250, 350], "pressures_Pa": {"precursor": 10, "inhibitor": 100, "co-reactant": 100}}, "surfaces": {"Ru(0001)": {"is": "bare Ru(0001)", "work_function_eV": {"r²SCAN+rVV10": 5.15}}, "SiOCH": {"is": "methylated amorphous SiO₂ (a model of SiOCH), with 2.8 Si–CH₃ and 1.4 OH per nm²", "note": "This is one patch of 1.5 nm² of one glass, whose sites differ from each other and from other patches'. It has strained small rings, and hollows about 5 Å deep. Its methyls are all on top, where a real low-k film also has them inside, and often pores.", "slab's_band_edges_from_the_vacuum_eV": {"r²SCAN+rVV10": {"highest_filled": -7.73, "lowest_empty": -1.43}, "HSE06-D3(BJ)": {"highest_filled": -8.57, "lowest_empty": -1.24}}}}, "precursor_on_the_clean_surfaces": {"Ru(0001)": {"cell": "1.01 nm², 64 atoms before the gas, 3×3 k-points and 540 eV", "doubts": ["Some of these results are doubtful; see the notes after them."], "whole_molecule": {"held_by": "9 bonds between its O and the face's Ru and 1 bond between its Ru and the face's Ru", "shortest_distances_Å": {"its O to the face's Ru": 2.13, "its Ru to the face's Ru": 2.78}, "its_most_stretched_bond": "Ru–O, by 17%", "bader_charge_of_the_bound_molecule_e": -1.9, "binding_energy_eV": {"r²SCAN+rVV10": -4.76, "rev-vdW-DF2": -4.09, "optB88-vdW": -4.15, "spread": "0.67 eV (14%)"}, "vibrations": "calculated", "desorption": {"log10_prefactor_per_second_at_250_C": 16.8, "log10_rate_constant_per_second": {"r²SCAN+rVV10": [-39.2, -28.5, -21.2], "rev-vdW-DF2": [-31.1, -21.9, -15.7], "optB88-vdW": [-31.9, -22.5, -16.2], "spread": [8.1, 6.6, 5.5]}}}, "fastest_reaction_by_r²SCAN+rVV10_at_250_C": {"equation": "RuO₄ → RuO₃* + O*", "doubts": ["Some of these results are doubtful; see the notes after them."], "sort": "scission of its Ru–O bond", "lengths_at_its_top_Å": {"Ru–O, parting": 2.31}, "bader_charge_of_the_gas's_atoms_at_its_end_e": -2.4, "reaction_energy_eV": {"r²SCAN+rVV10": -5.64, "rev-vdW-DF2": -4.83, "optB88-vdW": -4.86, "spread": "0.81 eV (14%)"}, "vibrations": "calculated", "notes_on_the_results": {"doubts": ["One of its bonds parts where no saddle was located, so its saddle is that of another stage.", "Its reaction energy is that of a lower form of the product, to which no way was calculated."]}}, "notes_on_the_results": {"doubts": ["The search for poses also met a reacted state (RuO₄ → RuO₂* + O* + O*) at about -6.7 eV in r²SCAN+rVV10, below the bound molecule and every product on the surface that is given. No path to it is given, so the molecule may be held more firmly than these values and rates suggest.", "One of its paths starts from a minimum at about -5.3 eV in r²SCAN+rVV10, which lies below the bound molecule but wasn't counted as whole. A molecule that settles there is held more firmly, and may face higher barriers, than is given."]}}, "SiOCH": {"doubts": ["Some of these results are doubtful; see the notes after them."], "whole_molecule": {"held_by": "1 hydrogen bond between its O and the face's H", "shortest_distances_Å": {"its O to the face's H": 2.04}, "bader_charge_of_the_bound_molecule_e": -0.03, "binding_energy_eV": {"r²SCAN+rVV10": -0.6, "rev-vdW-DF2": -0.48, "optB88-vdW": -0.69, "HSE06-D3(BJ)": -0.7, "ωB97M-V": -0.58, "spread": "0.22 eV (37%)"}, "vibrations": "calculated", "desorption": {"log10_prefactor_per_second_at_250_C": 15.4, "log10_rate_constant_per_second": {"r²SCAN+rVV10": [9.5, 10.7, 11.4], "rev-vdW-DF2": [11.0, 11.9, 12.5], "optB88-vdW": [8.5, 9.8, 10.7], "HSE06-D3(BJ)": [8.4, 9.8, 10.6], "ωB97M-V": [9.8, 10.9, 11.6], "spread": [2.6, 2.1, 1.9]}}}, "fastest_reaction_by_r²SCAN+rVV10_at_250_C": {"equation": "C–H* + RuO₄ → C–(RuO₄·H)*", "doubts": ["Some of these results are doubtful; see the notes after them."], "sort": "addition of the face's C–H to two of its oxo ligands", "lengths_at_its_top_Å": {"C–H, parting": 1.49, "H–O, forming": 1.12, "O–C, forming": 2.27}, "bader_charge_of_the_gas's_atoms_at_its_end_e": -1.21, "reaction_energy_eV": {"r²SCAN+rVV10": -1.36, "rev-vdW-DF2": -1.07, "optB88-vdW": -1.23, "HSE06-D3(BJ)": -2.16, "ωB97M-V": -2.54, "spread": "1.47 eV (108%)"}, "vibrations": "calculated", "log10_prefactor_per_second_at_250_C": 11.5, "notes_on_the_results": {"doubts": ["Its reaction energy is that of a lower form of the product, to which no way was calculated."]}}, "other_reactions": [{"equation": "O–H* + RuO₄ → O–RuO₃(OH)*", "r²SCAN+rVV10": {"reaction_energy_eV": 0.54}, "notes_on_the_results": {"doubts": ["At 250 °C its product mostly falls back."]}}], "notes_on_the_results": {"doubts": ["The search for poses also met a reacted state at about -1.7 eV in r²SCAN+rVV10, below the bound molecule and every product on the surface that is given. No path to it is given, so the molecule may be held more firmly than these values and rates suggest."]}}}, "inhibitor_on_the_clean_surfaces": {"Ru(0001)": {"cell": "1.01 nm², 64 atoms before the gas, 3×3 k-points and 540 eV", "doubts": ["Some of these results are doubtful; see the notes after them."], "whole_molecule": {"held_by": "2 bonds between its O and the face's Ru", "shortest_distances_Å": {"its O to the face's Ru": 2.29}, "its_most_stretched_bond": "O–H, by 6%", "bader_charge_of_the_bound_molecule_e": -0.06, "binding_energy_eV": {"r²SCAN+rVV10": -1.14, "rev-vdW-DF2": -0.86, "optB88-vdW": -0.89, "spread": "0.28 eV (25%)"}, "vibrations": "calculated", "desorption": {"log10_prefactor_per_second_at_250_C": 17.2, "log10_rate_constant_per_second": {"r²SCAN+rVV10": [4.0, 6.5, 8.2], "rev-vdW-DF2": [7.4, 9.3, 10.5], "optB88-vdW": [6.9, 8.9, 10.2], "spread": [3.4, 2.8, 2.3]}}}, "fastest_reaction_by_r²SCAN+rVV10_at_250_C": {"equation": "MeSO₃H → O₃SMe* + H*, by O–H scission", "sort": "scission of its O–H bond", "lengths_at_its_top_Å": {"O–H, parting": 1.18}, "bader_charge_of_the_gas's_atoms_at_its_end_e": -0.93, "vibrations": "calculated"}, "other_reactions": [{"equation": "MeSO₃H → CH₃O₃S* + H*, by C–H scission", "doubts": ["Some of these results are doubtful; see the notes after them."], "notes_on_the_results": {"doubts": ["Its reaction energy is that of a lower form of the product, to which no way was calculated."]}}, {"equation": "MeSO₃H → CH₃SO₂* + HO*", "no_result": "DFT followed it, but its top, its product or its rate was unsound, so its values are left out. As calculated it wasn't clearly faster than those that are given, though it might be."}], "notes_on_the_results": {"doubts": ["The search for poses also met a reacted state (MeSO₃H → CH₃SO₂* + HO*) at about -3.3 eV in r²SCAN+rVV10, below the bound molecule and every product on the surface that is given. No path to it is given, so the molecule may be held more firmly than these values and rates suggest."]}}, "SiOCH": {"whole_molecule": {"held_by": "1 hydrogen bond between its O and the face's H and 1 hydrogen bond between its H and the face's O", "shortest_distances_Å": {"its O to the face's H": 1.79, "its H to the face's O": 1.86}, "bader_charge_of_the_bound_molecule_e": -0.01, "binding_energy_eV": {"r²SCAN+rVV10": -0.98, "rev-vdW-DF2": -0.91, "optB88-vdW": -1.1, "HSE06-D3(BJ)": -1.06, "ωB97M-V": -1.0, "spread": "0.19 eV (19%)"}, "vibrations": "calculated", "desorption": {"log10_prefactor_per_second_at_250_C": 17.7, "log10_rate_constant_per_second": {"r²SCAN+rVV10": [7.2, 9.3, 10.6], "rev-vdW-DF2": [8.0, 9.9, 11.1], "optB88-vdW": [5.8, 8.1, 9.6], "HSE06-D3(BJ)": [6.3, 8.5, 9.9], "ωB97M-V": [7.0, 9.0, 10.4], "spread": [2.2, 1.8, 1.5]}}}, "fastest_reaction_by_r²SCAN+rVV10_at_250_C": {"equation": "OH* + MeSO₃H → O₃SMe* + H₂O", "doubts": ["Some of these results are doubtful; see the notes after them."], "sort": "condensation of its O–H with the face's O–H group", "lengths_at_its_top_Å": {"O–H, parting": 1.83, "Si–O, parting": 2.32, "H–O, forming": 0.97, "Si–O, forming": 1.69}, "reaction_energy_with_the_by_product_in_the_gas_eV": {"r²SCAN+rVV10": -0.25, "rev-vdW-DF2": -0.19, "optB88-vdW": -0.31, "HSE06-D3(BJ)": -0.32, "ωB97M-V": -0.31, "spread": "0.13 eV (52%)"}, "desorption_barrier_of_the_by_product_eV": {"r²SCAN+rVV10": 0.39, "rev-vdW-DF2": 0.38, "optB88-vdW": 0.45, "HSE06-D3(BJ)": 0.4, "ωB97M-V": 0.37, "spread": "0.08 eV (21%)"}, "vibrations": "calculated", "log10_prefactor_per_second_at_250_C": 12.3, "notes_on_the_results": {"doubts": ["Another proposed path, which might be lower, came to nothing in DFT.", "A stretch of its way has no located saddle, and a higher one may lie there.", "One of its bonds parts where no saddle was located, so its saddle is that of another stage."]}}, "other_reactions": [{"equation": "MeSO₃H → O₃SMe* + H*, by O–H scission, opening one of the face's Si–O bonds", "notes_on_the_results": {"doubts": ["At 250 °C its product mostly falls back."]}}]}}, "inhibitor_layers": {"Ru(0001)": {"form": "a layer of CH₃SO₃ from MeSO₃H, held by O–Ru bonds (MeSO₃H → CH₃SO₃* + ½ H₂)", "molecules_in_the_cell": 9, "molecules_per_nm2": 5.7, "height_Å": 4.8, "bonds_to_the_face": {"O–Ru": {"for_each_molecule": 2.8, "mean_Å": 2.18}}, "share_of_the_face_hidden_from_above": 0.99, "widest_opening_from_above_Å": 0.2, "widest_opening_with_one_missing_Å": 2.5, "energy_of_adding_the_first_eV": {"r²SCAN+rVV10": -2.24, "rev-vdW-DF2": -1.87, "optB88-vdW": -1.96, "spread": "0.37 eV (17%)"}, "loss_by_heat": {"doubts": ["An acid's layer on a metal may also decompose by C–H scission, which wasn't searched, and so may go far sooner than this.", "Some of these results are doubtful; see the notes after them."], "vibrations": "calculated and estimated", "log10_rate_of_crossing_its_top_per_molecule_per_second": {"r²SCAN+rVV10": [-2.6, 0.7, 3.0], "rev-vdW-DF2": [0.5, 3.2, 5.1], "optB88-vdW": [1.0, 3.7, 5.5], "spread": [3.6, 3.0, 2.5]}, "notes_on_the_results": {"doubts": ["By r²SCAN+rVV10 at 250 °C its product mostly falls back, so its rate of crossing is an upper limit on its decomposing by this path.", "In CH₃O₃S* → CH₃* + O₃S* nothing was followed to the gas. Its products lie where the path ended, which may be far above their lowest places. So the molecule may decompose nearly as fast as it crosses that top."]}}, "loss_by_H₂": {"equation": "CH₃O₃S* + H₂ → MeSO₃H + H*", "doubts": ["Some of these results are doubtful; see the notes after them."], "note": "In r²SCAN+rVV10 its top is crossed far faster than this, and the rate is set by the escape of what leaves.", "reaction_energy_with_the_by_product_adsorbed_eV": {"r²SCAN+rVV10": 0.7, "rev-vdW-DF2": 0.72, "optB88-vdW": 0.77, "spread": "0.07 eV (10%)"}, "reaction_energy_with_the_by_product_in_the_gas_eV": {"r²SCAN+rVV10": 2.1, "rev-vdW-DF2": 1.68, "optB88-vdW": 1.88, "spread": "0.42 eV (20%)"}, "vibrations": "calculated", "log10_rate_per_molecule_per_second": {"r²SCAN+rVV10": [-15.5, -10.6, -7.3], "rev-vdW-DF2": [-10.4, -6.5, -3.9], "optB88-vdW": [-12.8, -8.4, -5.5], "spread": [5.1, 4.1, 3.4]}, "notes_on_the_results": {"doubts": ["A stretch of its way has no located saddle, and a higher one may lie there.", "The layer is crowded, in that its weakest molecule gains 1.0 eV less than a lone one in r²SCAN+rVV10. Any one molecule's loss can relieve that, so a fast loss may only thin the layer."]}}}, "SiOCH": {"form": "a layer of CH₃SO₃ from MeSO₃H, held by O–Si bonds, in place of some of the face's OH (MeSO₃H + OH* → CH₃SO₃* + H₂O)", "doubts": ["Some of these results are doubtful; see the notes after them."], "molecules_in_the_cell": 1, "molecules_per_nm2": 0.7, "height_Å": 2.0, "bonds_to_the_face": {"O–Si": {"for_each_molecule": 1.0, "mean_Å": 1.66}}, "share_of_the_face_hidden_from_above": 0.16, "widest_opening_from_above_Å": 11.2, "face's_protons_left_in_the_cell": {"O–H": 1}, "energy_of_adding_the_first_eV": {"r²SCAN+rVV10": -0.25, "rev-vdW-DF2": -0.2, "optB88-vdW": -0.32, "HSE06-D3(BJ)": -0.31, "ωB97M-V": -0.31, "spread": "0.12 eV (48%)"}, "loss_by_H₂": {"equation": "CH₃O₃S* + H₂ → MeSO₃H + H*", "reaction_energy_with_the_by_product_in_the_gas_eV": {"r²SCAN+rVV10": 1.34, "rev-vdW-DF2": 1.17, "optB88-vdW": 1.35, "HSE06-D3(BJ)": 1.26, "ωB97M-V": 1.33, "spread": "0.18 eV (13%)"}, "vibrations": "calculated", "log10_rate_per_molecule_per_second": {"r²SCAN+rVV10": [-18.7, -14.6, -11.8], "rev-vdW-DF2": [-17.6, -13.7, -11.0], "optB88-vdW": [-18.4, -14.3, -11.5], "HSE06-D3(BJ)": [-17.5, -13.6, -11.0], "ωB97M-V": [-19.4, -15.1, -12.2], "spread": [1.9, 1.5, 1.2]}}, "notes_on_the_results": {"doubts": ["The layer that we call full hides 16% of the face, not counting the face's own groups, and has an opening 11.2 Å wide. Molecules in another form might fill that."]}}}, "precursor_on_a_full_layer": {"Ru(0001)": {"note": "These take the layer as given, though r²SCAN+rVV10 doesn't show it to stay at 250 or 350 °C.", "doubts": ["Some of these results are doubtful; see the notes after them."], "whole_molecule": {"held_by": "the charge that it has traded with the surface, with no bond or hydrogen bond, going by distances", "shortest_distances_Å": {"its O to an inhibitor's H": 2.15}, "height_of_its_Ru_above_the_undisturbed_layer's_highest_heavy_atom_Å": 2.3, "bader_charge_of_the_bound_molecule_e": -0.78, "binding_energy_eV": {"r²SCAN+rVV10": -1.63, "rev-vdW-DF2": -1.52, "optB88-vdW": -1.64, "spread": "0.12 eV (7%)"}, "vibrations": "estimated", "desorption": {"log10_prefactor_per_second_at_250_C": 15.4, "log10_rate_constant_per_second": {"r²SCAN+rVV10": [-2.7, 0.8, 3.1], "rev-vdW-DF2": [-1.3, 1.9, 4.0], "optB88-vdW": [-2.8, 0.7, 3.0], "spread": [1.5, 1.2, 1.0]}}}, "fastest_reaction_by_r²SCAN+rVV10_at_250_C": {"equation": "[CH₂O₃S]H* + RuO₄ → [CH₂O₃S]ORuO₂(OH)*, where the inhibitor's group is in square brackets", "sort": "an attack at a C–H bond of the inhibitor's, whose carbon is bonded to S", "lengths_at_its_top_Å": {"C–H, parting": 2.54, "H–O, forming": 0.98, "C–O, forming": 2.54}, "vibrations": "estimated", "log10_prefactor_per_second_at_250_C": 10.9}, "note_on_the_rates": "They take the molecule to wait as the bound ion, whose coverage isn't known. An empty site's rate, which is an upper limit, has a log10 of 2.2 at 250 °C in r²SCAN+rVV10.", "notes_on_the_results": {"doubts": ["The bound precursor is partly or wholly an ion, with no bond to the face or the layer. Such ions repel, so this binding holds only for about one to a cell, and doesn't show that they would fill the sites. No hybrid checked that transfer of charge, which semilocal functionals tend to overstate."]}}, "SiOCH": {"not_searched": ["The clean face's reaction O–H* + RuO₄ → O–RuO₃(OH)* wasn't searched here."], "whole_molecule": {"held_by": "no bond or hydrogen bond, going by distances", "shortest_distances_Å": {"its Ru to the face's O": 3.47}, "height_of_its_Ru_above_the_undisturbed_layer's_highest_heavy_atom_Å": -2.1, "bader_charge_of_the_bound_molecule_e": -0.04, "binding_energy_eV": {"r²SCAN+rVV10": -0.48, "rev-vdW-DF2": -0.4, "optB88-vdW": -0.61, "HSE06-D3(BJ)": -0.62, "ωB97M-V": -0.47, "spread": "0.22 eV (46%)"}, "vibrations": "estimated", "desorption": {"log10_prefactor_per_second_at_250_C": 15.4, "log10_rate_constant_per_second": {"r²SCAN+rVV10": [11.0, 11.9, 12.4], "rev-vdW-DF2": [11.9, 12.6, 13.0], "optB88-vdW": [9.5, 10.6, 11.4], "HSE06-D3(BJ)": [9.3, 10.5, 11.3], "ωB97M-V": [11.2, 12.0, 12.5], "spread": [2.6, 2.1, 1.7]}}}, "fastest_reaction_by_r²SCAN+rVV10_at_250_C": {"equation": "C–H* + RuO₄ → C–(RuO₄·H)*", "sort": "addition of the face's C–H to two of its oxo ligands", "lengths_at_its_top_Å": {"C–H, parting": 1.47, "H–O, forming": 1.13, "O–C, forming": 2.23}, "vibrations": "calculated and from the clean face and estimated", "log10_prefactor_per_second_at_250_C": 11.7}, "other_reactions": [{"equation": "[CH₂O₃S]H* + RuO₄ → [CH₂O₃S]ORuO₂(OH)*, where the inhibitor's group is in square brackets", "doubts": ["Some of these results are doubtful; see the notes after them."], "notes_on_the_results": {"doubts": ["Its saddle wasn't followed down to the reactants and the products."]}}]}}, "precursor_on_a_layer_with_one_molecule_missing": {"Ru(0001)": {"note": "These take the layer as given, though r²SCAN+rVV10 doesn't show it to stay at 250 or 350 °C.", "not_searched": ["No further reaction was searched, since in the learned potential the precursor reacts freely with the face itself."], "whole_molecule": {"held_by": "bonding of its O to the face's Ru", "shortest_distances_Å": {"its O to the face's Ru": 1.92}, "height_of_its_Ru_above_the_undisturbed_layer's_highest_heavy_atom_Å": -0.5, "bader_charge_of_the_bound_molecule_e": -1.07, "binding_energy_eV": {"r²SCAN+rVV10": -3.23, "rev-vdW-DF2": -2.72, "optB88-vdW": -2.93, "spread": "0.51 eV (16%)"}, "vibrations": "estimated", "desorption": {"log10_prefactor_per_second_at_250_C": 17.7, "log10_rate_constant_per_second": {"r²SCAN+rVV10": [-20.6, -13.2, -8.3], "rev-vdW-DF2": [-14.5, -8.3, -4.1], "optB88-vdW": [-17.0, -10.3, -5.8], "spread": [6.1, 4.9, 4.2]}}}}, "SiOCH": "The cell holds one molecule, so this is the clean surface."}, "comparison": {"about": "These are calculated steps on ideal slabs, and no forecast of whether or where a film grows, even where the methods agree. A rule that we built on such steps called 22 of 50 published cases of selective deposition rightly (44%), where always saying “no selectivity” gets 25. What follows comes from the same states as the rates above. The precursor's uptake is how often an empty site gains it for at least a second. Where the bound molecule stays that long, every collision is assumed to count, less any that a calculated saddle before that state turns back. Otherwise it's the collisions times the chance of its likeliest reaction that leaves its central atom there. It has a range where a product can fall back or carry that atom off, or where the whole molecule, if it ignored its neighbours, would fill most sites but leaves within a second, as the further step that uses that state up takes a second or no time. Where r²SCAN+rVV10 has a by-product leave within that second, its calculated exit is the further step, and gives no range. By our own criterion the inhibitor stays where a lone molecule takes the layer's form within 100 s at 100 Pa, and then can't return to the gas within a second. A form that loses an H to a metal, or an acidic one to a bare metallic nitride's N or a metal's adsorbed O (whose hop to the metal is assumed), stays instead unless it's over 0.2 eV uphill in free energy, with that H adsorbed or gone as H₂ at 0.1 Pa, and always where we lack the H's energy. The layer is then taken to be complete, unless heat removes one of its molecules, or takes one over the top of a scission on a metal (other than a β hydrogen's), within a second, which may only thin it, and the precursor then has no rate. Nor has it where a form that wouldn't last crosses such a top, or loses one of two fragments other than H, sooner than it returns to the gas. Otherwise, where no form stays the surface is taken to be clean, though a few molecules may still break there, and where only another form does, whose layer wasn't calculated, the precursor has no rate. A layer is full by our own cut-off on what a further molecule gains, and a missing molecule's site is as it was before the inhibitor came. Further bonds, cross-links and reactions of a molecule's leftover ligands are left out, and only a few sorts of loss were searched. A form that has given off a by-product is assumed not to return, though on a hydroxylated oxide it might, by taking a neighbouring OH's proton.", "the_inhibitor's_fate": {"Ru(0001)": {"note": "These leave out a possible way of decomposing, which wasn't searched.", "r²SCAN+rVV10": ["stays", "thins or decomposes", "thins or decomposes"], "rev-vdW-DF2": ["thins or decomposes", "thins or decomposes", "thins or decomposes"], "optB88-vdW": ["thins or decomposes", "thins or decomposes", "thins or decomposes"]}, "SiOCH": {"note": "These leave out its decomposition, which has no calculated rate.", "r²SCAN+rVV10": ["stays", "stays", "stays"], "rev-vdW-DF2": ["stays", "stays", "stays"], "optB88-vdW": ["stays", "stays", "stays"], "HSE06-D3(BJ)": ["stays", "stays", "stays"], "ωB97M-V": ["stays", "stays", "stays"]}}, "log10_of_the_precursor's_uptake_on_Ru(0001)_over_that_on_SiOCH": {"without the inhibitor": {"r²SCAN+rVV10": [13.2, 11.5, 10.2], "rev-vdW-DF2": [13.8, 11.9, 10.6], "optB88-vdW": [12.0, 10.5, 9.5], "spread": [1.8, 1.4, 1.1]}}, "at_250_C": {"without the inhibitor": "By r²SCAN+rVV10, on Ru(0001) the precursor binds by 4.8 eV and stays, and is assumed to be taken up at every collision, which is an upper limit, as any barrier on its way in is left out. On SiOCH the precursor is taken up by reacting (C–H* + RuO₄ → C–(RuO₄·H)*), at about 10^-7 s⁻¹. On SiOCH a reaction whose path wasn't found could be faster. Its calculated uptake is at least tenfold faster on Ru(0001) by all 3 methods."}}, "run_times": {"about": "Measured hours of all the calculations that this pair draws on, most of which other records share. A card is a GPU.", "programs": ["dft", "dft", "PET-MAD-S 1.6.0", "dft-python", "simple-dftd3 1.7"], "r²SCAN+rVV10": {"core_hours": 1919.05}, "rev-vdW-DF2": {"core_hours": 247.17}, "optB88-vdW": {"core_hours": 243.17}, "HSE06-D3(BJ)": {"core_hours": 0.62, "card_hours": 0.16}, "ωB97M-V": {"core_hours": 1.51, "card_hours": 0.35}, "searches, and other runs": {"core_hours": 714.72, "card_hours": 0.25}}}